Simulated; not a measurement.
{"formula": "BN", "space_group": "F-43m", "property": "point defect", "of": {"defect": "Ge on B's site"}, "method": {"name": "r²SCAN supercell at one k-point, searched from several starting structures in PBEsol, relaxed in VASP, given its energies by single points in our DFT code, corrected for its size, and set against HSE06's band edges, with VASP's changes of energy in a larger supercell of 280 atoms", "program": "VASP 6.6.1 for the supercells' structures, with our DFT code for their energies, our DFT code for the band edges and the permittivity, and pydefect 0.10.1 for the correction", "known_error": "Twenty donors' levels were 0.15 eV from measured ones on average, but the seven deeper than 0.1 eV were 0.4 off and the worst 1.4; formation energies were 0.5 eV off for Schottky and Frenkel pairs, nearly all in halides, and a like calculation of neutral oxygen vacancies was 0.8 eV off; those tests had no larger supercell. All those tests but the oxygen vacancies' had VASP's energies for the supercells, and not our DFT code's. The cells weren't relaxed again in our DFT code, which would usually change the energies only slightly."}, "notes": ["Charges from +1 to −1 were calculated, in a supercell of 128 atoms whose images lie 10.2 Å apart. There, at one mean-value k-point, away from Γ, VASP relaxed eight defect structures with PBEsol, and then, with r²SCAN, the best at each charge that the defect held. A relaxation stops, often at its first step in the second functional, once it is predicted to gain under 4 meV more in the first or 8 meV in the second, and that gain is counted. One that runs out of steps may have up to 50 meV left. The size correction (after Kumagai and Oba) uses a static permittivity of 6.9.", "N₂ is taken as no richer than at 1000 K and 1 bar, and all else is at 0 K.", "The remaining notes are on the crystal's structure and ground state.", "The measured crystal that matches it was made under high pressure, and may be only metastable at normal pressure.", "A real form can lie above another if it is made at high pressure or temperature. DFT can also misrank two forms, as r²SCAN puts rutile above anatase, and hcp Co above bcc.", "The gap in r²SCAN is typically 20 to 30% too narrow, by our tests."], "caution": "Some of these results are doubtful; see the notes after them.", "values": {"host_band_gap_eV": 5.8, "stable_charges": [1, 0], "further_charges_may_be_stable": true, "transition_levels": [{"charges": "+1/0", "above_valence_band_eV": null, "below_conduction_band_eV": null}], "formation_energy_with_fermi_level_at_valence_band_top_eV": {"+1": 1.71, "0": null}, "formation_energy_with_fermi_level_in_mid_gap_eV": 4.61, "growth_for_these_energies": {"favours_the_defect": "most", "chemical_potentials_from_elements_at_0_K_eV": {"Ge": 0.0, "B": -1.61}, "in_equilibrium_with": ["elemental Ge", "N₂ gas at 1000 K and 1 bar"]}, "unpaired_electrons": {"+1": 0, "0": 1}}, "structure": {"cell": {"a": 3.61}, "sites": [["B", "4a", 0, 0, 0], ["N", "4c", 0.25, 0.25, 0.25]], "relaxed_in": "r²SCAN", "starting_structure": "a measured one from the Crystallography Open Database"}, "ground_state": {"method": "r²SCAN", "program": "our DFT code", "energy_above_hull_meV_per_atom": 59, "magnetic_order": "none"}, "notes_on_the_results": {"notes": ["Aligned by the mean electrostatic potential, HSE06's valence-band top lies 0.70 eV below r²SCAN's, and its conduction-band bottom 0.12 eV above r²SCAN's, whose gap is 4.98 eV with the supercell's settings. Unless it is said below, a deep level stays put while those edges move, so its depth changes by that edge's shift.", "The formation energies and levels are from single points in our DFT code with r²SCAN, at the same k-point, on the structures that VASP relaxed: the perfect cell's and the defect's at charges of +1 and −1, and also as the trapped electron distorts it. The elements' energies are our DFT code's too, as the chemical potentials are. The structures, the spins, the orbitals that decide which states count, the changes in the larger supercell and the relaxation that follows a capture are VASP's. So are r²SCAN's own gap and band edges above.", "With r²SCAN, VASP also relaxed the states that are stable or nearly so in a larger supercell, of 280 atoms whose images lie 13.0 Å apart, and corrected them likewise. That changed their energies by −0.11 eV at +1 and −0.15 eV at 0 with the electron trapped. The results include those changes, while the structures, the relaxation that follows a capture and any other state's energy are the first cell's. Counting from the valence-band top, the first cell alone gave (+1/0) at 5.59 eV. Not all of that is settled. A still larger cell might move the formation energy by up to as much again, either way.", "It isn't known whether the defect can turn negative.", "At a charge of +1, it has 4 N at 1.76 Å, where B had 4 N at 1.56 Å. At a charge of 0 the defect has the localised electron. 34% of its orbital is on one Ge, with 28% in all on three N nearby. The Ge's 4 bonds to N, of 1.76 Å, lengthen by between 0.02 and 0.08 Å.", "The following capture's numbers are only for information, and aren't settled, since the energy of one of its two charges isn't. At a charge of 0 the defect can capture a hole from the valence-band top, which frees 5.54 eV. The atoms then move, by 1.6 amu^½ Å in mass-weighted distance, and give 1.03 eV to phonons, so the emission peaks at 4.52 eV. Of that relaxation, 0.17 eV is the correction for the cell's size, mostly for the ions' polarisation beyond it. The motion and its forces are only those within the cell. By the forces that set off that motion, the phonons' mean energy is 106 meV, and so the Huang–Rhys factor is 9.7. That makes the band 0.78 eV wide at half its height in the cold, and 0.79 eV at 300 K. The two states' parabolas cross 5.0 eV up, which is the classical barrier to capture without light. Any error in HSE06's gap passes into these energies.", "At a charge of 0 the electron is loosely trapped. In our tests such ones came out up to 1.1 eV deeper than in HSE06, so that charge's energy and levels aren't settled.", "These numbers aren't settled, and are only for information. With the Fermi level at the valence-band top, the formation energy came out at 7.25 eV at a charge of 0. A localised carrier's energy is from an orbital of the distorted cell without it, and moves with its band edge from r²SCAN to HSE06. Counted from the valence-band top, the runs put the level (+1/0) at 5.54 eV.", "With the Fermi level at the valence-band top, the formation energy is 14.05 eV at a charge of −1. By these runs that charge is never stable, and in a larger cell the defect may not keep it.", "Only the nearest neighbours are listed, so longer bonds may be left out. HSE06 often makes so wide a gap too narrow, by a few tenths of an eV or, in the widest, by over 2 eV, so levels may lie further from one edge or both than is given, and one just inside the true gap may be missed. The edges' error also passes into the formation energies of charged states, and of those with a shallow or localised carrier.", "The remaining notes are on the crystal's structure and ground state.", "The crystal lies 59 meV per atom above another structure of this formula, a measured one (COD 9008997) in space group P6_3/mmc, whose strongest bonds, judged by their lengths, form layers."]}, "run_times": {"this_property": ["Our DFT code, r²SCAN single point, 5 runs: from 5 s (2 atoms, 9×9×9 k-mesh) to 28 s (128 atoms, 1 k-point, charged cell) on 4 vCPUs, summing to 1.8 min.", "Our DFT code, HSE06 single point with band energies (2 atoms, 432 k-points, bands at 1 k-point): 8 s on 16 vCPUs (AMD EPYC).", "Our DFT code, r²SCAN single point with band energies, 2 runs (2 atoms, 11×11×11 k-mesh): 2 s (bands at 4 k-points) and 6 s (bands at 74 k-points) on 4 vCPUs (Intel Xeon).", "Our DFT code, r²SCAN DFPT Γ-point phonons, permittivity and Born charges with their ground state (2 atoms, 9×9×9 k-mesh, 9×9×9 k-mesh for the density and further k-points of its own for the field's response): 5 s on 4 vCPUs (Intel Xeon 6975P-C).", "pydefect, finite-size charge corrections, 14 runs: 2 to 5 s each on 4 vCPUs, summing to 36 s.", "Its runs, timed or not, include those on the perfect crystal, and any on an element, but not those behind its hull of competing phases."]}}